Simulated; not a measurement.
{"formula": "CuIn3P2S2", "space_group": "P-4m2", "property": "Raman spectrum", "method": {"name": "harmonic modes at Γ, from force constants, Born charges and Raman tensors by perturbation theory in r²SCAN, with Placzek's formula for a powder's areas at 532 nm and 300 K, off resonance", "program": "The DFT code, with our own scripts for the modes, their symmetries and their areas", "known_error": "In our tests on 40 insulators, half of 110 measured Raman lines were met within 1.4%, and nine in ten within 7%."}, "notes": ["Strongest means of largest area. Widths aren't calculated, and a narrow line may stand taller.", "Only a few kinds of bond are examined in naming a mode's motion, so it may also stretch others.", "Polar modes are given at their transverse frequencies, with only the Raman area that is scattered within about 15 cm⁻¹ of those. Their longitudinal and oblique waves scatter at other frequencies, and are left out of the lines, the total and the shares.", "The remaining notes are on the crystal's structure and ground state.", "r²SCAN puts Cu's and Ag's filled d levels too high, so such a compound's gap is typically 0.6 to 1.1 eV too narrow, and can close."], "caution": "Some of these results are doubtful; see the notes after them.", "values": {"lines_allowed_by_symmetry": 14, "strongest_line_cm-1": null, "strongest_line_percent_of_area": null, "strongest_line_efficiency_1e-9_per_cm_per_sr": null, "total_efficiency_1e-9_per_cm_per_sr": null, "lines": [{"frequency_cm-1": 55, "symmetry": "E", "area_percent_of_strongest": null, "kinetic_energy_and_motion": "In 59%, Cu 24%"}, {"frequency_cm-1": 60, "symmetry": "E", "area_percent_of_strongest": null, "kinetic_energy_and_motion": "In 61%, Cu 23%"}, {"frequency_cm-1": 68, "symmetry": "E", "area_percent_of_strongest": null, "kinetic_energy_and_motion": "In 66%, Cu 22%"}, {"frequency_cm-1": 104, "symmetry": "B2", "area_percent_of_strongest": null, "kinetic_energy_and_motion": "Cu 79%, In 16%"}, {"frequency_cm-1": 115, "symmetry": "A1", "area_percent_of_strongest": null, "kinetic_energy_and_motion": "In 82%"}, {"frequency_cm-1": 157, "symmetry": "B2", "area_percent_of_strongest": null, "kinetic_energy_and_motion": "In 79%"}, {"frequency_cm-1": 215, "symmetry": "E", "area_percent_of_strongest": null, "kinetic_energy_and_motion": "S 78%, Cu 19%; stretches Cu–S"}, {"frequency_cm-1": 261, "symmetry": "B2", "area_percent_of_strongest": null, "kinetic_energy_and_motion": "S 73%, In 25%"}, {"frequency_cm-1": 286, "symmetry": "E", "area_percent_of_strongest": null, "kinetic_energy_and_motion": "S 72%, In 15%"}, {"frequency_cm-1": 305, "symmetry": "A1", "area_percent_of_strongest": null, "kinetic_energy_and_motion": "S 85%"}, {"frequency_cm-1": 313, "symmetry": "E", "area_percent_of_strongest": null, "kinetic_energy_and_motion": "P 75%, In 16%"}, {"frequency_cm-1": 319, "symmetry": "E", "area_percent_of_strongest": null, "kinetic_energy_and_motion": "P 81%"}, {"frequency_cm-1": 327, "symmetry": "B2", "area_percent_of_strongest": null, "kinetic_energy_and_motion": "P 81%, In 15%"}, {"frequency_cm-1": 342, "symmetry": "A1", "area_percent_of_strongest": null, "kinetic_energy_and_motion": "P 86%"}], "optical_modes_by_where_symmetry_allows_them": {"Raman": "3A1", "Raman and infrared": "4B2 + 7E"}, "mean_electronic_permittivity": null}, "structure": {"cell": {"a": 4.082, "c": 11.261}, "sites": [["Cu", "1a", 0, 0, 0], ["In", "1d", 0, 0, 0.5], ["In", "2f", 0.5, 0.5, 0.2325], ["P", "2g", 0, 0.5, 0.3658], ["S", "2g", 0, 0.5, 0.8981]], "relaxed_in": "r²SCAN", "starting_structure": "a calculated one, made by putting other elements into a structure from the Materials Project or the Crystallography Open Database and relaxing it with the learned potential PET-OMat"}, "ground_state": {"method": "r²SCAN", "program": "dft", "energy_above_hull_meV_per_atom": 15, "magnetic_order": "none"}, "notes_on_the_results": {"notes": ["In r²SCAN the crystal has almost no gap, so any laser would be in resonance.", "In r²SCAN the least direct gap is only 0.29 eV, under our limit of 0.3 eV, below which the response to a field may not be converged.", "In r²SCAN the least direct gap is only 0.29 eV, under our limit of 0.7 eV, below which a response of third order depends strongly on the gap, and may not be converged. So the lines' areas, the permittivity and any longitudinal frequency are unsettled, and nothing that rests on them counts as a value.", "By the unsettled areas, the line of largest area, at 305 cm⁻¹ and of symmetry A1, has an efficiency of 31773 × 10⁻⁹ per cm and steradian, and 42% of the area of all the transverse lines. Together, they have 75001 × 10⁻⁹ per cm and steradian.", "In the vibration at 305 cm⁻¹, with the largest move of an atom taken as 0.1 Å, the first-order changes of length include +0.05 Å for Cu–S (2.34 Å long), −0.07 Å for In–S (2.52 Å long) and −0.01 to +0.02 Å for In–P (2.53 to 2.54 Å long).", "For the three strongest lines by the unsettled areas, the sites with at least 15% of the kinetic energy are: S (85%) in the A1 line at 305 cm⁻¹; S (78%) and Cu (19%) in the E line at 215 cm⁻¹; In2 (82%) in the A1 line at 115 cm⁻¹. An element's sites are numbered in the structure's order.", "With a least direct gap of only 0.29 eV in r²SCAN, the Raman strengths are rough, and in our test a gap of 1.2 eV gave ZnO the wrong strongest line. They grow fast as a gap narrows, so any error in the gap shows in them, and a laser of 2.33 eV that is near the real gap, or above it, gives other strengths, by resonance.", "A separate calculation of its harmonic spectrum, by frozen waves, found no imaginary mode at its own wavevectors."]}, "run_times": {"this_property": ["r²SCAN DFPT Γ-point phonons with their ground state, 2 runs (8 atoms): 28 s (196 k-points) and 79 s (800 k-points) on 16 vCPUs (AMD EPYC).", "r²SCAN DFPT Γ-point phonons, permittivity and Born charges with their ground state (8 atoms, 196 k-points, 2,304-point k-mesh for the density and further k-points of its own for the field's response): 58 s on 16 vCPUs (AMD EPYC).", "r²SCAN DFPT Raman tensors and χ⁽²⁾ with their ground state (8 atoms, 72 k-points, 2,592-point k-mesh for the density and further k-points of its own for the field's response): 8.3 min on 16 vCPUs (AMD EPYC).", "Together these used 2.9 vCPU-hours."]}}